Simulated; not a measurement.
{"material": "RhTe on O-terminated diamond(110)", "family": "contacts to diamond", "design": {"semiconductor": "diamond", "face": "(110)", "contact": "RhTe", "termination": "O"}, "name": "RhTe on O-terminated diamond(110)", "semiconductor": "diamond", "semiconductor_face": "(110)", "contact": "RhTe", "contact_structure": "relaxed from COD 4124647", "contact_space_group": "P6_3/mmc", "spin": "none, so any magnetic order is left out", "terminating_element": "O", "segregated_element": null, "method": "Periodic cells of alternating semiconductor and contact, each with two interfaces and its own orientation of the contact, which takes the strain. The learned potential PET-MAD chose each cell's endings and arrangement. Our DFT code then relaxed all but the semiconductor's middle in r²SCAN (PAW, 480 eV). A barrier joins r²SCAN's Fermi level to the bulk's HSE06 band edges through the electrostatic potential in that middle, with spin–orbit coupling in the valence edge. It and the interface energy are means of the cell's two interfaces. The interface energy is against the bulk semiconductor and the strained contact, whose strain energy is the learned potential's, at the chemical potentials given, which are in the middle of any range that is left free, and against the pure element for any added atoms. That with no reservoir has each cell at the potentials that favour it least, of those that the two crystals allow. A relaxation has settled once its forces are under 0.12 eV/Å and the next step promises under 0.03 eV, or once they are under 0.35 eV/Å and two steps have gained under 0.03 eV.", "check_against_measurements": {"summary": "This method failed its comparison with measurements on such contacts. Against published hole barriers of 38 contacts on bare or terminated diamond, it was 0.62 eV off (root mean square), and 0.31 eV too high on average. The difference between two contacts or terminations was 0.66 eV off, which ties with the 0.67 eV of predicting none. Compounds and interface energies are unchecked. That comparison came before terminated faces were made to keep their order, and a rerun of most of those cases was no better. The calculated gap is 5.30 eV, against a measured 5.47 (as quoted by Baumann and Nemanich, Journal of Applied Physics 83, 2072, 1998). So these values are this method's, and aren't known to be a real contact's.", "properties": {}}, "notes": ["with one cell, the barrier is that of the arrangement found, and another search could give a different one", "every interface is clean and at 0 K; the search lets the outer 3 to 4 Å of each crystal mix, which for a reactive metal can take up most or all of the contact, as that may be only 11 Å thick", "the search is short and can miss the lowest arrangement, and the barriers have no image lowering or band bending", "the k-mesh is shifted to leave out the zone's centre, so states at a band's very edge aren't sampled; a negative barrier means that the Fermi level lies in the band, and its size is rough", "VASP supplied the band edges' small steps from the k-mesh to the true extrema, and the spin–orbit shift", "each face has one terminating atom for each of its outer atoms, and the search favoured arrangements that keep that layer on it under the contact"], "electron_barrier_eV": 3.98, "hole_barrier_eV": 1.32, "hse06_band_gap_eV": 5.3, "interface_energy_J_per_m2": 2.06, "interface_energy_with_no_reservoir_J_per_m2": 2.27, "values_are": "means over the cells", "cells_without_a_result": 0, "barrier_standard_error_eV": 0.52, "barrier_standard_error_is": "from the 0.52 eV by which such a contact's cells usually scatter", "chemical_potentials_against_the_elements_eV": {"C": 0.0, "Rh": -0.34, "Te": -0.34}, "cells": [{"contact_face": "(0001)", "contact_strains_percent": [2.2, -6.1], "area_angstrom2": 53.8, "formula": "C180O24Rh20Te24", "electron_barrier_eV": 3.98, "hole_barrier_eV": 1.32, "interface_energy_J_per_m2": 2.06, "k_mesh": [4, 4, 1], "largest_force_eV_per_angstrom": 0.153, "relaxation_settled": true, "thickest_mixed_layer_angstrom": 0.0, "contact_atoms": 44, "contact_atoms_over_3.6_angstrom_from_the_semiconductors": 44, "structure_from_the_learned_potential": {"lattice_angstrom": [[0.0, 7.121, 0.0], [-7.553, 0.0, 0.0], [1.87, -2.445, 40.822]], "species": ["Te", "Te", "Te", "Te", "Rh", "Rh", "Rh", "Rh", "Te", "Te", "Te", "Te", "O", "O", "O", "O", "O", "O", "O", "O", "O", "O", "O", "O", "C", "C", "C", "C", "C", "C", "C", "C", "C", "C", "C", "C", "C", "C", "C", "C", "C", "C", "C", "C", "C", "C", "C", "C", "C", "C", "C", "C", "C", "C", "C", "C", "C", "C", "C", "C", "C", "C", "C", "C", "C", "C", "C", "C", "C", "C", "C", "C", "C", "C", "C", "C", "C", "C", "C", "C", "C", "C", "C", "C", "C", "C", "C", "C", "C", "C", "C", "C", "C", "C", "C", "C", "C", "C", "C", "C", "C", "C", "C", "C", "C", "C", "C", "C", "C", "C", "C", "C", "C", "C", "C", "C", "C", "C", "C", "C", "C", "C", "C", "C", "C", "C", "C", "C", "C", "C", "C", "C", "C", "C", "C", "C", "C", "C", "C", "C", "C", "C", "C", "C", "C", "C", "C", "C", "C", "C", "C", "C", "C", "C", "C", "C", "C", "C", "C", "C", "C", "C", "C", "C", "C", "C", "C", "C", "C", "C", "C", "C", "C", "C", "C", "C", "C", "C", "C", "C", "C", "C", "C", "C", "C", "C", "C", "C", "C", "C", "C", "C", "C", "C", "C", "C", "C", "C", "C", "C", "C", "C", "C", "C", "O", "O", "O", "O", "O", "O", "O", "O", "O", "O", "O", "O", "Te", "Te", "Te", "Te", "Rh", "Rh", "Rh", "Rh", "Te", "Te", "Te", "Te", "Rh", "Rh", "Rh", "Rh", "Te", "Te", "Te", "Te", "Rh", "Rh", "Rh", "Rh", "Te", "Te", "Te", "Te", "Rh", "Rh", "Rh", "Rh"], "cartesian_positions_angstrom": [[-6.365, 6.67, -16.643], [-0.696, 3.116, -16.636], [-4.476, 3.111, -16.636], [-2.586, 6.673, -16.631], [-2.584, 1.849, -15.138], [-4.49, 5.412, -15.135], [-6.367, 1.858, -15.127], [-0.687, 5.416, -15.122], [-2.59, 4.176, -13.783], [-4.482, 0.612, -13.776], [-0.693, 0.614, -13.761], [-6.362, 4.163, -13.742], [-6.272, 2.004, -11.33], [-1.446, 5.3, -10.857], [-2.434, 6.413, -10.827], [-2.179, 3.046, -10.7], [-4.387, 3.438, -10.709], [-3.929, 4.769, -10.663], [-0.698, 3.387, -10.638], [-6.396, 4.705, -10.578], [-3.866, 0.891, -10.529], [-1.048, 0.944, -10.495], [-5.03, 7.125, -10.499], [-7.469, 0.063, -10.44], [-6.29, 2.377, -10.182], [-4.946, 2.784, -9.539], [-0.079, 2.747, -9.513], [-6.33, 5.407, -9.474], [-2.448, 2.513, -9.454], [-1.264, 5.458, -9.429], [-2.556, 6.2, -9.408], [-3.821, 1.738, -9.412], [-3.83, 5.36, -9.38], [-5.031, 6.299, -9.361], [-0.016, 6.324, -9.338], [-1.15, 1.693, -9.32], [-1.256, 4.443, -8.239], [-2.505, 3.534, -8.227], [-5.048, 3.582, -8.221], [-7.547, 3.585, -8.222], [-2.542, 0.031, -8.185], [-6.298, 4.481, -8.185], [-3.784, 4.434, -8.187], [-3.801, 0.904, -8.14], [-5.064, 0.039, -8.133], [-1.234, 0.866, -8.107], [-7.533, 0.018, -8.09], [-6.301, 0.847, -8.057], [-1.267, 5.334, -6.934], [-5.041, 2.678, -6.936], [-0.002, 2.68, -6.931], [-6.295, 1.798, -6.934], [-2.525, 6.221, -6.93], [-2.516, 2.671, -6.922], [-3.776, 5.329, -6.911], [-6.291, 5.337, -6.905], [-3.783, 1.796, -6.911], [-1.258, 1.785, -6.892], [-5.029, 6.224, -6.89], [-0.004, 6.211, -6.877], [-1.266, 4.449, -5.671], [-7.556, 3.564, -5.666], [-5.041, 3.559, -5.666], [-2.519, 3.559, -5.664], [-3.778, 4.446, -5.658], [-6.295, 4.45, -5.656], [-2.521, 7.121, -5.663], [-3.776, 0.898, -5.657], [-5.032, 0.001, -5.648], [-6.294, 0.894, -5.64], [-1.258, 0.89, -5.646], [-0.0, 7.117, -5.638], [-1.26, 5.341, -4.406], [-3.777, 5.341, -4.401], [-6.295, 5.339, -4.401], [-2.516, 2.668, -4.404], [0.0, 2.67, -4.406], [-5.033, 2.669, -4.4], [-3.775, 1.781, -4.4], [-6.293, 1.781, -4.399], [-5.038, 6.232, -4.396], [-1.258, 1.779, -4.398], [-2.518, 6.232, -4.403], [0.001, 6.23, -4.393], [0.0, 0.0, -3.147], [-1.259, 4.451, -3.147], [0.0, 3.561, -3.147], [-1.259, 0.89, -3.147], [-5.036, 0.0, -3.147], [-6.294, 4.451, -3.147], [-5.036, 3.561, -3.147], [-6.294, 0.89, -3.147], [-2.518, 0.0, -3.147], [-3.777, 4.451, -3.147], [-2.518, 3.561, -3.147], [-3.777, 0.89, -3.147], [-6.294, 1.78, -1.888], [0.0, 6.231, -1.888], [-6.294, 5.341, -1.888], [0.0, 2.67, -1.888], [-3.777, 1.78, -1.888], [-5.036, 6.231, -1.888], [-3.777, 5.341, -1.888], [-5.036, 2.67, -1.888], [-1.259, 1.78, -1.888], [-2.518, 6.231, -1.888], [-1.259, 5.341, -1.888], [-2.518, 2.67, -1.888], [-5.036, 3.561, -0.629], [-6.294, 0.89, -0.629], [-5.036, 0.0, -0.629], [-6.294, 4.451, -0.629], [-2.518, 3.561, -0.629], [-3.777, 0.89, -0.629], [-2.518, 0.0, -0.629], [-3.777, 4.451, -0.629], [0.0, 3.561, -0.629], [-1.259, 0.89, -0.629], [0.0, 0.0, -0.629], [-1.259, 4.451, -0.629], [-3.777, 5.341, 0.629], [-5.036, 2.67, 0.629], [-3.777, 1.78, 0.629], [-5.036, 6.231, 0.629], [-1.259, 5.341, 0.629], [-2.518, 2.67, 0.629], [-1.259, 1.78, 0.629], [-2.518, 6.231, 0.629], [-6.294, 5.341, 0.629], [-7.553, 2.67, 0.629], [-6.294, 1.78, 0.629], [-7.553, 6.231, 0.629], [-2.518, 0.0, 1.888], [-3.777, 4.451, 1.888], [-2.518, 3.561, 1.888], [-3.777, 0.89, 1.888], [0.0, 0.0, 1.888], [-1.259, 4.451, 1.888], [0.0, 3.561, 1.888], [-1.259, 0.89, 1.888], [-5.036, 0.0, 1.888], [-6.294, 4.451, 1.888], [-5.036, 3.561, 1.888], [-6.294, 0.89, 1.888], [-1.259, 1.78, 3.147], [-2.518, 6.231, 3.147], [-1.259, 5.341, 3.147], [-2.518, 2.67, 3.147], [-6.294, 1.78, 3.147], [-7.553, 6.231, 3.147], [-6.294, 5.341, 3.147], [-7.553, 2.67, 3.147], [-3.777, 1.78, 3.147], [-5.036, 6.231, 3.147], [-3.777, 5.341, 3.147], [-5.036, 2.67, 3.147], [-6.299, 4.457, 4.387], [-0.001, 3.554, 4.391], [-5.038, 3.559, 4.392], [-1.255, 4.455, 4.397], [-3.781, 4.456, 4.401], [-6.292, 0.884, 4.398], [-3.773, 0.889, 4.409], [-2.517, -0.002, 4.409], [-2.518, 3.562, 4.41], [0.002, -0.002, 4.419], [-5.033, 0.001, 4.411], [-1.261, 0.886, 4.416], [-0.002, 2.65, 5.624], [-5.028, 2.664, 5.636], [-1.253, 5.345, 5.646], [-6.29, 1.769, 5.651], [-3.768, 1.768, 5.665], [-3.779, 5.356, 5.657], [-2.51, 6.238, 5.672], [0.003, 6.238, 5.678], [-6.297, 5.349, 5.681], [-2.521, 2.666, 5.678], [-5.046, 6.236, 5.679], [-1.265, 1.773, 5.684], [-6.294, 4.402, 6.808], [-7.531, 3.577, 6.839], [-1.228, 4.432, 6.854], [-5.054, 3.6, 6.872], [-3.789, 4.463, 6.883], [-6.294, 0.921, 6.934], [-3.785, 0.872, 6.938], [-2.53, 3.595, 6.929], [-5.044, 0.021, 6.963], [-7.539, 0.021, 6.968], [-2.502, 7.099, 6.979], [-1.248, 0.879, 6.984], [-1.14, 5.251, 8.07], [-0.013, 2.755, 8.078], [-5.029, 2.736, 8.098], [-3.829, 1.802, 8.126], [-3.807, 5.291, 8.152], [-2.554, 2.64, 8.156], [-1.261, 1.898, 8.172], [-2.439, 6.074, 8.2], [-6.33, 1.845, 8.212], [-0.071, 6.307, 8.259], [-4.934, 6.334, 8.278], [-6.286, 5.945, 8.928], [-7.457, 3.617, 9.174], [-1.033, 4.5, 9.242], [-5.019, 3.556, 9.248], [-3.859, 4.464, 9.284], [-6.389, 1.133, 9.305], [-0.687, 6.959, 9.379], [-3.904, 1.195, 9.398], [-2.16, 6.6, 9.448], [-4.384, 6.995, 9.448], [-2.441, 2.853, 9.581], [-1.44, 1.749, 9.601], [-6.28, 5.57, 10.075], [-6.366, 0.638, 12.485], [-0.705, 4.205, 12.505], [-4.477, 4.204, 12.521], [-2.594, 0.648, 12.532], [-6.372, 2.953, 13.858], [-0.691, 6.517, 13.865], [-4.494, 6.519, 13.873], [-2.587, 2.964, 13.886], [-4.487, 1.698, 15.373], [-2.593, 5.261, 15.376], [-0.699, 1.695, 15.378], [-6.371, 5.258, 15.381], [-6.373, 2.941, 16.862], [-4.486, 6.504, 16.865], [-2.598, 2.943, 16.867], [-0.709, 6.503, 16.864], [-4.486, 4.202, 18.306], [-2.599, 0.641, 18.308], [-0.711, 4.201, 18.306], [-6.374, 0.641, 18.307], [-6.376, 2.961, 19.78], [-4.488, 6.523, 19.782], [-2.6, 2.962, 19.782], [-0.712, 6.522, 19.781], [-4.491, 1.723, 21.255], [-2.602, 5.284, 21.254], [-0.714, 1.722, 21.25], [-6.38, 5.284, 21.254], [-6.385, 2.977, 22.699], [-4.494, 6.539, 22.699], [-2.603, 2.977, 22.697], [-0.717, 6.538, 22.697]]}, "structure_relaxed_in_r2scan": {"lattice_angstrom": [[0.0, 7.121, 0.0], [-7.553, 0.0, 0.0], [1.918, -2.448, 40.652]], "species": ["Te", "Te", "Te", "Te", "Rh", "Rh", "Rh", "Rh", "Te", "Te", "Te", "Te", "O", "O", "O", "O", "O", "O", "O", "O", "O", "O", "O", "O", "C", "C", "C", "C", "C", "C", "C", "C", "C", "C", "C", "C", "C", "C", "C", "C", "C", "C", "C", "C", "C", "C", "C", "C", "C", "C", "C", "C", "C", "C", "C", "C", "C", "C", "C", "C", "C", "C", "C", "C", "C", "C", "C", "C", "C", "C", "C", "C", "C", "C", "C", "C", "C", "C", "C", "C", "C", "C", "C", "C", "C", "C", "C", "C", "C", "C", "C", "C", "C", "C", "C", "C", "C", "C", "C", "C", "C", "C", "C", "C", "C", "C", "C", "C", "C", "C", "C", "C", "C", "C", "C", "C", "C", "C", "C", "C", "C", "C", "C", "C", "C", "C", "C", "C", "C", "C", "C", "C", "C", "C", "C", "C", "C", "C", "C", "C", "C", "C", "C", "C", "C", "C", "C", "C", "C", "C", "C", "C", "C", "C", "C", "C", "C", "C", "C", "C", "C", "C", "C", "C", "C", "C", "C", "C", "C", "C", "C", "C", "C", "C", "C", "C", "C", "C", "C", "C", "C", "C", "C", "C", "C", "C", "C", "C", "C", "C", "C", "C", "C", "C", "C", "C", "C", "C", "C", "C", "C", "C", "C", "C", "O", "O", "O", "O", "O", "O", "O", "O", "O", "O", "O", "O", "Te", "Te", "Te", "Te", "Rh", "Rh", "Rh", "Rh", "Te", "Te", "Te", "Te", "Rh", "Rh", "Rh", "Rh", "Te", "Te", "Te", "Te", "Rh", "Rh", "Rh", "Rh", "Te", "Te", "Te", "Te", "Rh", "Rh", "Rh", "Rh"], "cartesian_positions_angstrom": [[-6.414, 6.714, -16.578], [-0.742, 3.155, -16.573], [-4.525, 3.151, -16.569], [-2.633, 6.71, -16.568], [-2.636, 1.893, -15.183], [-4.544, 5.467, -15.172], [-6.406, 1.918, -15.168], [-0.728, 5.459, -15.174], [-2.639, 4.209, -13.802], [-4.528, 0.652, -13.784], [-0.737, 0.65, -13.782], [-6.411, 4.209, -13.741], [-6.273, 2.015, -11.344], [-1.446, 5.296, -10.882], [-2.419, 6.392, -10.866], [-2.173, 3.028, -10.725], [-4.408, 3.436, -10.73], [-3.866, 4.742, -10.656], [-0.687, 3.387, -10.627], [-6.39, 4.738, -10.621], [-3.842, 0.901, -10.557], [-1.058, 0.939, -10.517], [-5.012, 7.121, -10.515], [-7.477, 0.06, -10.45], [-6.28, 2.36, -10.192], [-4.939, 2.777, -9.553], [-0.077, 2.731, -9.518], [-6.331, 5.412, -9.5], [-2.442, 2.513, -9.47], [-1.268, 5.446, -9.44], [-2.552, 6.2, -9.421], [-3.807, 1.729, -9.43], [-3.824, 5.36, -9.394], [-5.028, 6.297, -9.379], [-0.02, 6.319, -9.353], [-1.154, 1.679, -9.339], [-1.249, 4.439, -8.252], [-2.503, 3.538, -8.238], [-5.043, 3.584, -8.238], [-7.54, 3.583, -8.232], [-2.534, 0.028, -8.198], [-6.296, 4.482, -8.209], [-3.781, 4.435, -8.199], [-3.792, 0.899, -8.155], [-5.055, 0.029, -8.141], [-1.233, 0.865, -8.115], [-7.536, 0.008, -8.101], [-6.301, 0.834, -8.055], [-1.262, 5.334, -6.946], [-5.041, 2.679, -6.954], [0.005, 2.683, -6.945], [-6.294, 1.793, -6.934], [-2.522, 6.224, -6.942], [-2.515, 2.673, -6.938], [-3.773, 5.331, -6.926], [-6.292, 5.333, -6.921], [-3.781, 1.794, -6.928], [-1.254, 1.789, -6.911], [-5.034, 6.22, -6.903], [0.003, 6.213, -6.889], [-1.262, 4.446, -5.677], [-7.553, 3.561, -5.676], [-5.038, 3.561, -5.678], [-2.517, 3.559, -5.674], [-3.776, 4.446, -5.668], [-6.294, 4.448, -5.666], [-2.516, 7.125, -5.673], [-3.776, 0.896, -5.667], [-5.033, 0.001, -5.659], [-6.294, 0.893, -5.648], [-1.256, 0.896, -5.658], [0.001, 7.119, -5.648], [-1.26, 5.341, -4.411], [-3.776, 5.34, -4.408], [-6.292, 5.339, -4.406], [-2.517, 2.669, -4.408], [-0.002, 2.671, -4.408], [-5.036, 2.669, -4.411], [-3.776, 1.78, -4.407], [-6.296, 1.782, -4.402], [-5.033, 6.232, -4.403], [-1.26, 1.779, -4.403], [-2.518, 6.232, -4.411], [0.001, 6.229, -4.399], [0.0, 0.0, -3.147], [-1.259, 4.451, -3.147], [0.0, 3.561, -3.147], [-1.259, 0.89, -3.147], [-5.036, 0.0, -3.147], [-6.294, 4.451, -3.147], [-5.036, 3.561, -3.147], [-6.294, 0.89, -3.147], [-2.518, 0.0, -3.147], [-3.777, 4.451, -3.147], [-2.518, 3.561, -3.147], [-3.777, 0.89, -3.147], [-6.294, 1.78, -1.888], [0.0, 6.231, -1.888], [-6.294, 5.341, -1.888], [0.0, 2.67, -1.888], [-3.777, 1.78, -1.888], [-5.036, 6.231, -1.888], [-3.777, 5.341, -1.888], [-5.036, 2.67, -1.888], [-1.259, 1.78, -1.888], [-2.518, 6.231, -1.888], [-1.259, 5.341, -1.888], [-2.518, 2.67, -1.888], [-5.036, 3.561, -0.629], [-6.294, 0.89, -0.629], [-5.036, 0.0, -0.629], [-6.294, 4.451, -0.629], [-2.518, 3.561, -0.629], [-3.777, 0.89, -0.629], [-2.518, 0.0, -0.629], [-3.777, 4.451, -0.629], [0.0, 3.561, -0.629], [-1.259, 0.89, -0.629], [0.0, 0.0, -0.629], [-1.259, 4.451, -0.629], [-3.777, 5.341, 0.629], [-5.036, 2.67, 0.629], [-3.777, 1.78, 0.629], [-5.036, 6.231, 0.629], [-1.259, 5.341, 0.629], [-2.518, 2.67, 0.629], [-1.259, 1.78, 0.629], [-2.518, 6.231, 0.629], [-6.294, 5.341, 0.629], [-7.553, 2.67, 0.629], [-6.294, 1.78, 0.629], [-7.553, 6.231, 0.629], [-2.518, 0.0, 1.888], [-3.777, 4.451, 1.888], [-2.518, 3.561, 1.888], [-3.777, 0.89, 1.888], [0.0, 0.0, 1.888], [-1.259, 4.451, 1.888], [0.0, 3.561, 1.888], [-1.259, 0.89, 1.888], [-5.036, 0.0, 1.888], [-6.294, 4.451, 1.888], [-5.036, 3.561, 1.888], [-6.294, 0.89, 1.888], [-1.259, 1.78, 3.147], [-2.518, 6.231, 3.147], [-1.259, 5.341, 3.147], [-2.518, 2.67, 3.147], [-6.294, 1.78, 3.147], [-7.553, 6.231, 3.147], [-6.294, 5.341, 3.147], [-7.553, 2.67, 3.147], [-3.777, 1.78, 3.147], [-5.036, 6.231, 3.147], [-3.777, 5.341, 3.147], [-5.036, 2.67, 3.147], [-6.293, 4.455, 4.393], [0.002, 3.558, 4.393], [-5.032, 3.562, 4.4], [-1.256, 4.455, 4.399], [-3.775, 4.458, 4.407], [-6.293, 0.888, 4.408], [-3.776, 0.887, 4.407], [-2.52, 0.001, 4.412], [-2.516, 3.563, 4.413], [-0.002, 0.004, 4.416], [-5.036, 0.001, 4.417], [-1.265, 0.887, 4.417], [-0.001, 2.652, 5.632], [-5.033, 2.662, 5.647], [-1.256, 5.35, 5.65], [-6.293, 1.778, 5.662], [-3.774, 1.77, 5.668], [-3.778, 5.357, 5.666], [-2.514, 6.238, 5.677], [0.002, 6.245, 5.686], [-6.295, 5.356, 5.678], [-2.523, 2.663, 5.682], [-5.04, 6.239, 5.693], [-1.264, 1.772, 5.689], [-6.302, 4.397, 6.799], [-7.536, 3.571, 6.84], [-1.234, 4.427, 6.855], [-5.054, 3.594, 6.883], [-3.792, 4.464, 6.895], [-6.295, 0.923, 6.948], [-3.784, 0.876, 6.943], [-2.535, 3.59, 6.938], [-5.044, 0.023, 6.977], [-7.54, 0.024, 6.974], [-2.507, 7.1, 6.98], [-1.251, 0.878, 6.995], [-1.158, 5.245, 8.077], [-0.024, 2.761, 8.092], [-5.03, 2.741, 8.121], [-3.826, 1.805, 8.135], [-3.81, 5.294, 8.169], [-2.552, 2.645, 8.164], [-1.27, 1.887, 8.182], [-2.446, 6.078, 8.215], [-6.335, 1.856, 8.237], [-0.079, 6.295, 8.261], [-4.943, 6.341, 8.296], [-6.283, 5.927, 8.94], [-7.485, 3.618, 9.193], [-1.064, 4.502, 9.253], [-5.02, 3.563, 9.26], [-3.847, 4.462, 9.292], [-6.401, 1.177, 9.353], [-0.687, 6.958, 9.367], [-3.865, 1.187, 9.397], [-2.171, 6.597, 9.467], [-4.405, 7.0, 9.469], [-2.424, 2.838, 9.608], [-1.443, 1.746, 9.625], [-6.268, 5.584, 10.095], [-6.382, 0.647, 12.453], [-0.721, 4.2, 12.495], [-4.486, 4.207, 12.51], [-2.609, 0.654, 12.525], [-6.386, 2.933, 13.875], [-0.698, 6.507, 13.878], [-4.516, 6.52, 13.891], [-2.599, 2.967, 13.917], [-4.5, 1.699, 15.291], [-2.606, 5.269, 15.293], [-0.708, 1.696, 15.288], [-6.382, 5.259, 15.292], [-6.381, 2.953, 16.766], [-4.5, 6.531, 16.771], [-2.606, 2.981, 16.774], [-0.71, 6.526, 16.765], [-4.492, 4.21, 18.233], [-2.605, 0.652, 18.231], [-0.717, 4.208, 18.226], [-6.381, 0.648, 18.229], [-6.383, 2.975, 19.681], [-4.487, 6.55, 19.691], [-2.603, 2.991, 19.693], [-0.722, 6.536, 19.681], [-4.492, 1.756, 21.144], [-2.603, 5.316, 21.148], [-0.717, 1.752, 21.138], [-6.382, 5.315, 21.134], [-6.379, 2.995, 22.598], [-4.494, 6.566, 22.604], [-2.607, 2.997, 22.606], [-0.714, 6.545, 22.6]]}}], "notes_on_the_results": {"notes": ["the search could add or remove atoms at the chemical potentials given, as if from a reservoir, and the interface energy includes what that gained; had the two crystals been their only source, with pure elements left over, the same cells would give 2.27 J/m², or less if those elements reacted in turn"]}, "run_times": ["structure search with the learned potential PET-MAD (248 atoms): 1,733 s on 16 vCPUs (AMD EPYC).", "r²SCAN relaxation in our DFT code (248 atoms): 1,449 s on 16 vCPUs (Intel Xeon).", "r²SCAN single point in our DFT code (248 atoms): 887 s on 16 vCPUs (AMD EPYC)."]}